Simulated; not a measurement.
{"series": "Guests making the same hops into vacancies of amorphous Pd₈₀Si₂₀, in which only the guest changes", "guest": "Ir", "host": "amorphous Pd₈₀Si₂₀", "what": "One Ir atom on a site of Pd, hopping into a vacancy of that site's element beside it. A real glass needn't diffuse by vacancies, which can close up, above all when it's warm.", "method": "Plane-wave PAW DFT in our DFT code, in neutral cells at the host's own lattice, with a Gaussian smearing of 0.1 eV and no vibrational terms. r²SCAN relaxed the atoms to about 0.025 eV/Å, and ran climbing-image elastic bands to 0.06, at the one k-point (¼, ¼, ¼) and without the program's default test that a top has only one unstable direction. Its energies are single points with a search for lower electronic states, on a shifted 2×2×2 mesh, with a smooth cutoff centred on 570 eV, and are extrapolated to no smearing. PBEsol and RPBE have the same structures, scaled to the host's volume in that functional, with no relaxation or search of their own, so a very low barrier can come out negative. They start from r²SCAN's state, or for a foreign guest from V to Ni afresh, with a moment on it.", "search": "The learned potential PET-MAD-S 1.6 tried 24 random vacancies, each with up to three of its nearest like atoms. 17 stayed open at both ends of a hop with a barrier, and each took its easiest such hop. r²SCAN ran 12 of them for the host's own atom, and these are among those that it confirmed. So they aren't a fair sample of all its sites, and probably favour that atom over a guest. A guest starts from that atom's band. The potential also relaxed three bowed paths for it, and r²SCAN ran the lowest that went another way, if that was about as low. Other neighbours' hops, and the vacancy's way back round the guest, weren't tried.", "definitions": "The substitution energy is that of exchanging a host atom for the guest, with both elements as reservoirs. It and the binding count from any lower state to which the host relaxed once its atom was put back (host_settled_by_eV). A vacancy's formation energy is against its own element too. The binding is positive where the guest makes the vacancy cheaper to form. The barrier is the path's top over its start. The activation over the host's own atom is the guest's barrier, less that atom's on the same hop and less the binding. An element's reference is its crystal, relaxed in each functional: face-centred cubic Ir; face-centred cubic Pd (μB an atom: 0.4 in r²SCAN, 0.2 in PBEsol, 0.4 in RPBE, though the real metal is no magnet). A rate is (kT/h) exp(−barrier/kT), with that prefactor assumed, for a guest that is already at the start. It ignores the hop back, and so is no rate of diffusion. Neighbours lie within 0.45 Å of the sum of the two covalent radii. Charges and volumes are Bader's, and are null where the program warned of unstable basins at or beside the guest, and for Be, whose charges proved erratic. Moments are Hirshfeld's, and in a host that is otherwise no magnet a small one on the cell alone may be an artefact. atoms_near lists those within 3.6 Å of the guest, by their x, y and z from it in Å. band is at the one k-point, and gives each image's distance of the guest from its start in Å, and its energy in eV. Of the other bands, an unfinished one was usually stopped as too high, so its top is no saddle, and one to no well ends under 0.05 eV below its top. band's_warnings are the program's own codes. estimated_change_at_a_relaxed_volume_eV comes from the pressures and the bulk modulus, and isn't included in any value.", "lab_check": "This missed its check. In 16 cases in Pd–Cu–Si and Fe–Ni–B glasses, changes between guests in the main method's mean activation over the host's own atom were set against those in measured activation energies of diffusion (as tabulated by Faupel et al., Rev. Mod. Phys., 2003). They were off by a mean of 0.92 eV, or 105% of their measured size, and 20 of the 45 over 0.3 eV had the right sign. No barrier, binding, substitution energy or vacancy's energy was checked by itself.", "known_errors": "Sites differ, and one guest's barriers in one host scatter by a median 60% of their mean. A missed path leaves a barrier too high. Twice as many bowed paths from another seed moved 48 barriers by a mean of 0.000 eV (0.0% of their mean size). Going from the one k-point to the mesh moved 1309 barriers of voids and vacancies by a mean of 0.05 eV (5% of their mean size), and a 3×3×3 mesh then moved 16 voids' barriers by a mean of 0.02 eV (1% of their mean size). VASP's r²SCAN, on the same structures, differed from 23 barriers by a mean of 0.005 eV (0.5% of their mean size). The test of a top's order left 13 voids' barriers unchanged, 12 of them in metallic glasses. Three more, in trial cells of nitrides, gave no comparison, as the repeat found a lower start. No larger cell was tried.", "the_host": {"cells": "3 periodic cells with no surface, chosen from four or five for a low energy and no strong Bragg peak, though so small a cell can be partly ordered or demixed. Learned potentials quenched them from the melt (NEP89, under 1 GPa, at about 2 and 8 K/ps). The learned PET-MAD-S 1.6 annealed each briefly and kept whichever of 490 or more local disturbances, swaps of unlike atoms among them, lowered it, and r²SCAN relaxed it to about zero stress. Such a glass can still settle further, and a deposited film can be more porous, less pure or crystalline.", "atoms_in_a_cell": {"Pd": 80, "Si": 20}, "in_r²SCAN_without_spin": {"density_g_cm3": 10.2, "one_cell's_rough_bulk_modulus_GPa": 170, "states_at_the_Fermi_level_per_eV_and_atom": 0.42, "mean_Bader_charges_e": {"Pd": -0.27, "Si": 1.08}}}, "over_the_hops": {"on_Pd_sites": {"substitution_energy_eV": {"count": 4, "mean": {"r²SCAN": 0.8, "PBEsol": 0.85, "RPBE": 0.79}, "r²SCAN's_range": [0.56], "r²SCAN's_standard_error": 0.09, "methods'_agreement_beyond_0.05_eV": {"on_each_member's_sign": {"agree": 4, "disagree": 0}, "on_each_pair's_order": {"agree": 5, "disagree": 0, "too_close_to_tell": 1}}}, "activation_over_the_host's_own_atom_eV": {"count": 3, "mean": {"r²SCAN": 0.07, "RPBE": 0.08}, "r²SCAN's_range": [0.03, 0.15], "methods'_agreement_beyond_0.05_eV": {"on_each_member's_sign": {"agree": 1, "disagree": 0, "too_close_to_tell": 2}, "on_each_pair's_order": {"agree": 0, "disagree": 0, "too_close_to_tell": 3}}}}}, "hops": [{"hop": 1, "cell": 1, "between_sites_of": "Pd", "no_barrier": "Beside this guest, a host atom (Si) moved into the vacancy, so the guest doesn't make this hop.", "no_binding": "The vacancy didn't stay open beside this guest.", "substitution_energy_eV": {"PBEsol": 0.95, "RPBE": 0.95}, "barrier_of_the_host's_own_atom_eV": {"r²SCAN": 0.18, "PBEsol": 0.19, "RPBE": 0.17}, "vacancy's_formation_energy_with_no_guest_eV": {"PBEsol": 1.27, "RPBE": 0.98}, "in_r²SCAN": {"with_no_vacancy": {"distance_from_the_site_Å": 0.1, "neighbours": {"Pd": {"count": 11, "shortest_Å": 2.66, "mean_Å": 2.85}, "Si": {"count": 1, "shortest_Å": 2.26, "mean_Å": 2.26}}, "charge_e": -0.64, "volume_Å³": 18.4, "moment_μB": 0.0}, "at_the_start": {"neighbours": {"Pd": {"count": 9, "shortest_Å": 2.67, "mean_Å": 2.88}, "Si": {"count": 2, "shortest_Å": 2.36, "mean_Å": 2.37}}, "charge_e": -0.82, "volume_Å³": 19.5, "moment_μB": 0.0, "atoms_near": "Si 2.14 -1.00 -0.15; Si -2.11 -0.88 -0.64; Pd -1.43 2.15 0.69; Pd 0.57 -2.02 1.73; Pd 0.34 2.11 -1.70; Pd -0.69 -0.50 -2.65; Pd -0.95 0.13 2.62; Pd -0.49 -2.73 -0.69; Pd 2.66 1.55 -0.25; Pd 2.28 0.20 2.10; Pd 2.12 -0.02 -2.38; Pd -2.28 -2.07 1.39; Si -2.05 2.15 -1.64; Pd 0.95 3.17 1.22"}}}, {"hop": 2, "cell": 1, "between_sites_of": "Pd", "doubts": ["Some of these results are doubtful; see the notes after them."], "substitution_energy_eV": {"r²SCAN": 0.91, "PBEsol": 0.9, "RPBE": 0.9}, "barrier_of_the_host's_own_atom_eV": {"r²SCAN": 0.32, "PBEsol": 0.11, "RPBE": 0.32}, "vacancy's_formation_energy_with_no_guest_eV": {"r²SCAN": 1.43, "PBEsol": 1.51, "RPBE": 1.29}, "in_r²SCAN": {"with_no_vacancy": {"distance_from_the_site_Å": 0.1, "neighbours": {"Pd": {"count": 10, "shortest_Å": 2.7, "mean_Å": 2.84}, "Si": {"count": 2, "shortest_Å": 2.43, "mean_Å": 2.48}}, "charge_e": -0.52, "volume_Å³": 18.0, "moment_μB": 0.0}, "at_the_start": {"neighbours": {"Pd": {"count": 9, "shortest_Å": 2.69, "mean_Å": 2.83}, "Si": {"count": 2, "shortest_Å": 2.44, "mean_Å": 2.46}}, "charge_e": -0.54, "volume_Å³": 19.2, "moment_μB": 0.0, "atoms_near": "Si -0.56 0.90 -2.20; Si -0.01 -2.48 -0.04; Pd 1.77 -0.30 -2.01; Pd 2.51 0.90 0.60; Pd -0.55 -1.67 2.11; Pd -1.62 2.25 -0.19; Pd 2.10 -1.72 0.70; Pd 1.16 2.29 -1.25; Pd 0.62 0.62 2.73; Pd -0.70 -1.73 -2.24; Pd -2.69 -0.01 -1.44; Pd 0.91 2.94 1.30; Pd -2.50 -2.27 0.16"}, "at_the_top": {"neighbours": {"Pd": {"count": 9, "shortest_Å": 2.73, "mean_Å": 2.86}, "Si": {"count": 2, "shortest_Å": 2.45, "mean_Å": 2.47}}, "charge_e": -0.53, "volume_Å³": 19.1, "moment_μB": 0.0, "atoms_near": "Si -0.38 0.83 -2.27; Si 0.08 -2.49 -0.07; Pd 1.88 -0.27 -1.97; Pd -0.42 -1.73 2.12; Pd 2.59 0.92 0.55; Pd 2.16 -1.67 0.72; Pd -1.47 2.35 -0.53; Pd 0.76 0.60 2.71; Pd 1.26 2.33 -1.32; Pd -2.54 -0.09 -1.55; Pd -0.54 -1.80 -2.32; Si -2.87 1.17 0.91; Pd -2.41 -2.21 0.15; Pd 1.02 2.94 1.27"}, "moving_most_across_the_top": "Si, 3.2 Å from the guest", "at_the_end": {"neighbours": {"Pd": {"count": 6, "shortest_Å": 2.67, "mean_Å": 2.84}, "Si": {"count": 2, "shortest_Å": 2.3, "mean_Å": 2.31}}, "charge_e": -0.93, "volume_Å³": 21.9, "moment_μB": 0.0}, "jump_Å": 2.54, "neighbours_left_behind": 8, "other_atoms_that_moved_over_1_Å": [], "band": [[0.0, 0.0], [0.1, 0.22], [0.1, -0.24], [0.1, -0.23], [0.1, -0.16], [0.5, -0.13], [0.7, -0.39], [1.4, 0.04], [1.9, -0.08], [2.5, -0.26]], "band's_warnings": ["neb_end_point"], "moved_with_spin": false, "rise_in_the_cell's_pressure_from_start_to_top_GPa": -0.47, "estimated_change_at_a_relaxed_volume_eV": {"barrier": -0.03}}, "notes_on_the_results": {"doubts": ["The motion across the top is chiefly that of other atoms, so the barrier of the hopping atom's own step may differ."]}}, {"hop": 3, "cell": 2, "between_sites_of": "Pd", "doubts": ["Some of these results are doubtful; see the notes after them."], "substitution_energy_eV": {"r²SCAN": 0.76, "PBEsol": 0.84, "RPBE": 0.75}, "activation_over_the_host's_own_atom_eV": {"r²SCAN": 0.03, "PBEsol": 0.08, "RPBE": 0.06}, "barrier_of_the_host's_own_atom_eV": {"r²SCAN": 0.32, "PBEsol": 0.37, "RPBE": 0.31}, "vacancy's_formation_energy_with_no_guest_eV": {"r²SCAN": 1.72, "PBEsol": 1.92, "RPBE": 1.55}, "in_r²SCAN": {"with_no_vacancy": {"distance_from_the_site_Å": 0.0, "neighbours": {"Pd": {"count": 10, "shortest_Å": 2.67, "mean_Å": 2.84}, "Si": {"count": 3, "shortest_Å": 2.33, "mean_Å": 2.51}}, "charge_e": -0.81, "volume_Å³": 18.0, "moment_μB": 0.0}, "at_the_start": {"neighbours": {"Pd": {"count": 7, "shortest_Å": 2.67, "mean_Å": 2.8}, "Si": {"count": 3, "shortest_Å": 2.31, "mean_Å": 2.37}}, "charge_e": -1.15, "volume_Å³": 19.7, "moment_μB": 0.0, "atoms_near": "Si 1.71 -1.39 0.69; Si -1.27 -1.95 0.41; Si -0.76 1.38 1.85; Pd -2.03 0.02 -1.74; Pd 0.44 1.12 -2.40; Pd -0.18 -0.89 2.57; Pd -2.56 -0.07 1.12; Pd 2.25 -0.69 -1.51; Pd 2.21 0.79 1.82; Pd -1.55 2.53 -0.32; Pd 0.75 3.06 1.04; Pd 2.64 1.91 -0.76; Si 0.58 3.17 -1.36; Pd -0.14 -1.36 -3.27"}, "at_the_top": {"neighbours": {"Pd": {"count": 6, "shortest_Å": 2.64, "mean_Å": 2.79}, "Si": {"count": 2, "shortest_Å": 2.28, "mean_Å": 2.3}}, "charge_e": -0.99, "volume_Å³": 21.6, "moment_μB": 0.0, "atoms_near": "Si 2.01 -0.46 0.96; Si -1.29 -1.56 1.13; Pd -1.98 0.74 -1.57; Pd -2.34 0.62 1.29; Pd 0.18 0.02 2.75; Pd 0.54 1.82 -2.03; Pd 2.44 0.04 -1.34; Pd 0.00 -0.63 -2.97; Si -0.67 2.13 2.08; Pd 0.72 -2.61 1.83; Pd -1.35 3.17 -0.06"}, "moving_most_across_the_top": "the guest", "at_the_end": {"neighbours": {"Pd": {"count": 9, "shortest_Å": 2.73, "mean_Å": 2.92}, "Si": {"count": 2, "shortest_Å": 2.31, "mean_Å": 2.32}}, "charge_e": -0.93, "volume_Å³": 20.6, "moment_μB": 0.0}, "jump_Å": 2.18, "neighbours_left_behind": 6, "other_atoms_that_moved_over_1_Å": [], "band": [[0.0, 0.0], [0.1, 0.04], [0.4, 0.19], [0.8, 0.36], [1.2, 0.16], [1.6, -0.2], [2.1, -0.49], [2.2, -0.56]], "moved_with_spin": false, "rise_in_the_cell's_pressure_from_start_to_top_GPa": 0.25, "estimated_change_at_a_relaxed_volume_eV": {"barrier": 0.01}}, "notes_on_the_results": {"doubts": ["At the start, a host atom lies over 1 Å from its place in the hop of the host's own atom."]}}, {"hop": 4, "cell": 3, "between_sites_of": "Pd", "substitution_energy_eV": {"r²SCAN": 0.56, "PBEsol": 0.71, "RPBE": 0.56}, "activation_over_the_host's_own_atom_eV": {"r²SCAN": 0.15, "PBEsol": 0.13, "RPBE": 0.14}, "barrier_of_the_host's_own_atom_eV": {"r²SCAN": 0.45, "PBEsol": 0.36, "RPBE": 0.44}, "vacancy's_formation_energy_with_no_guest_eV": {"r²SCAN": 1.2, "PBEsol": 1.44, "RPBE": 1.07}, "in_r²SCAN": {"with_no_vacancy": {"distance_from_the_site_Å": 0.0, "neighbours": {"Pd": {"count": 9, "shortest_Å": 2.77, "mean_Å": 2.87}, "Si": {"count": 3, "shortest_Å": 2.33, "mean_Å": 2.36}}, "charge_e": -1.19, "volume_Å³": 19.1, "moment_μB": 0.0}, "at_the_start": {"neighbours": {"Pd": {"count": 8, "shortest_Å": 2.78, "mean_Å": 2.88}, "Si": {"count": 3, "shortest_Å": 2.33, "mean_Å": 2.36}}, "charge_e": -1.15, "volume_Å³": 20.8, "moment_μB": 0.0, "atoms_near": "Si -1.88 -0.16 1.37; Si -0.30 1.16 -2.04; Si 1.89 -1.08 0.98; Pd 0.11 -1.16 2.52; Pd -2.00 -1.11 -1.59; Pd 2.49 0.63 -1.19; Pd 0.37 2.81 -0.46; Pd 2.10 1.39 1.46; Pd -2.29 1.76 -0.50; Pd -0.73 2.10 1.97; Pd 0.64 -0.92 -2.78; Pd 2.51 -2.22 -1.07"}, "at_the_top": {"neighbours": {"Pd": {"count": 6, "shortest_Å": 2.72, "mean_Å": 2.88}, "Si": {"count": 3, "shortest_Å": 2.34, "mean_Å": 2.36}}, "charge_e": -1.15, "volume_Å³": 21.3, "moment_μB": 0.0, "atoms_near": "Si -0.16 1.93 -1.31; Si 1.95 -0.08 1.31; Si -1.74 1.04 1.29; Pd -2.23 -0.02 -1.56; Pd 0.01 0.21 2.73; Pd 0.59 0.17 -2.76; Pd 2.59 -1.13 -0.94; Pd 2.33 1.66 -0.93; Pd -2.09 -1.41 1.65; Pd 0.74 -2.37 2.12; Si -1.04 -1.75 -2.80; Pd -2.22 -2.62 -0.86"}, "moving_most_across_the_top": "the guest", "at_the_end": {"neighbours": {"Pd": {"count": 8, "shortest_Å": 2.68, "mean_Å": 2.86}, "Si": {"count": 3, "shortest_Å": 2.35, "mean_Å": 2.44}}, "charge_e": -0.82, "volume_Å³": 18.9, "moment_μB": 0.0}, "jump_Å": 2.79, "neighbours_left_behind": 8, "other_atoms_that_moved_over_1_Å": ["Pd 2.4", "Pd 1.0"], "band": [[0.0, 0.0], [1.1, 0.47], [1.6, 0.31], [1.9, 0.13], [2.5, 0.21], [2.8, 0.03], [2.8, -0.32]], "moved_with_spin": false, "rise_in_the_cell's_pressure_from_start_to_top_GPa": -0.53, "estimated_change_at_a_relaxed_volume_eV": {"barrier": -0.02}}, "notes_on_the_results": {"doubts": ["At the end, a host atom lies over 1 Å from its place in the hop of the host's own atom."]}}], "run_times": ["r²SCAN relaxations and elastic bands in our DFT code, for a hop into a vacancy, 8 runs (99 atoms): 26 to 134 s each on one H200.", "searches for lower electronic states, and single points in r²SCAN, PBEsol and RPBE, in our DFT code, 11 runs (99 to 100 atoms): 892 to 2,658 s each on 16 vCPUs (AMD EPYC, Intel Xeon).", "a search for paths on the learned potential PET-MAD-S 1.6, 4 runs (99 atoms): 900 to 1,099 s each on 4 vCPUs (AMD EPYC).", "searches for lower electronic states, and single points in r²SCAN, PBEsol and RPBE, in our DFT code, 4 runs (99 atoms): 80 to 103 s each on one H200.", "r²SCAN relaxations in our DFT code, of a guest on the host's site, 4 runs (100 atoms): 132 to 189 s each on 8 vCPUs (AMD EPYC).", "r²SCAN relaxation of an element's crystal in our DFT code, 2 runs (1 atoms): 9 to 12 s each on 8 vCPUs (AMD EPYC).", "PBEsol relaxation of an element's crystal in our DFT code, 2 runs (1 atoms): 7 to 15 s each on 8 vCPUs (AMD EPYC).", "RPBE relaxation of an element's crystal in our DFT code, 2 runs (1 atoms): 7 to 11 s each on 8 vCPUs (AMD EPYC)."]}